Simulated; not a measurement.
{"formula": "Rb2SrPuBr8", "space_group": "P2/m", "property": "magnetic ground state among collinear orders", "method": {"name": "r²SCAN+rVV10", "program": "dft", "known_error": "On compounds of Ce, Yb and the actinides in our tests, it told rightly whether a magnet has a net moment or is an antiferromagnet in 29 of 41, and gave moments to 30 of 43 that have no magnetic order."}, "notes": ["The moments are spins alone, and a site's is that within a sphere whose radius is about 0.4 of its atom's shortest bond.", "A label such as Br2 counts that element's sites, in the structure's order.", "The values with spin–orbit coupling rest on a further run, with no atom moved and the spins started along c. All the others leave it out. A small change in an actinide's spin doesn't show that the coupling matters little.", "A partly filled 5f shell has several states in r²SCAN, and a calculation can end in one that is up to 0.1 eV per atom above the lowest, with another gap and another ranking of the magnetic orders.", "The moments on plutonium are the spins alone, without the orbital moment, which opposes the spin and is usually as large or larger. The real moments on plutonium, and their order, may be quite different, or they may vanish.", "r²SCAN puts the filled 5f levels of plutonium too high and the empty ones too low, so the real gap may be much wider than r²SCAN's, as it was by 1.5 to 2 eV in our tests of three dioxides."], "caution": "Some of these results are doubtful; see the notes after them.", "values": {"magnetic_order": "antiferromagnetic", "kind_of_order_is_decided_in_this_method": false, "net_moment_μB_per_formula_unit": 0.0, "site_moments_μB": {"Pu": [4.03, -4.03], "Br2": [0.05, -0.05], "Br3": [0.03, -0.03]}, "with_spin_orbit": {"sizes_of_spin_moments_μB": {"Pu": 3.81}}, "without_it_on_the_same_k_points": {"sizes_of_spin_moments_μB": {"Pu": 4.03}}, "list_of_orders": [{"order": "spins opposed in all of the Pu–Pu pairs at 6.14 Å, all at 8.37 Å and all at 9.19 Å", "energy_meV_per_magnetic_atom": -0.2}, {"order": "spins opposed in all of the Pu–Pu pairs at 6.14 Å, none at 8.37 Å and all at 9.19 Å", "energy_meV_per_magnetic_atom": -0.1}, {"order": "spins opposed in all of the Pu–Pu pairs at 6.14 Å, all at 8.37 Å and none at 9.19 Å", "energy_meV_per_magnetic_atom": -0.1}, {"order": "parallel spins", "energy_meV_per_magnetic_atom": 0}, {"order": "the ground state's order (spins opposed in all of the Pu–Pu pairs at 6.14 Å, none at 8.37 Å and none at 9.19 Å)", "energy_meV_per_magnetic_atom": 0.0}]}, "structure": {"cell": {"a": 6.338, "b": 9.117, "c": 8.214, "beta": 88.05}, "sites": [["Rb", "2i", 0, 0.2506, 0], ["Sr", "1g", 0.5, 0, 0.5], ["Pu", "1h", 0.5, 0.5, 0.5], ["Br", "2m", 0.2523, 0, 0.2048], ["Br", "2n", 0.2946, 0.5, 0.2115], ["Br", "4o", 0.2448, 0.2753, 0.6217]], "relaxed_in": "r²SCAN+rVV10", "starting_structure": "a calculated one from the Alexandria database"}, "ground_state": {"method": "r²SCAN+rVV10", "program": "dft", "energy_above_hull_meV_per_atom": 101}, "notes_on_the_results": {"notes": ["By their coarse meshes of k-points, the list's energies can be several meV off.", "The magnetic order is undecided, since the orders that were compared may have ended in different structures or states. The values are for the one that ends lowest. Spins are opposed in all of the Pu–Pu pairs at 6.34 Å and in none at 8.21 Å. The spins form alternating (100) layers, 6.3 Å apart. With its spins parallel, the net moment is 4.00 μB per formula unit, which counts the spin outside the spheres too.", "This is the lowest state found from 12 collinear starts. The list's distances and energies, per Pu, are from rougher runs with fewer k-points, on the structure relaxed from parallel spins. With the two compared states relaxed and with the full k-points, this state lies 113 meV per Pu below parallel spins. The order that is lowest in the list ends 112 meV per Pu above this one. The list leaves out further states, from 0.0 up.", "This order ends lower than in the list, after a relaxation that strains the crystal by up to 3.2% and shifts atoms by up to 0.10 Å.", "The spins lie far apart for so large a coupling. So the final difference probably comes from a distortion or a state that only one of the orders reached."]}}